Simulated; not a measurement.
{"formula": "LiSbBr4", "space_group": "P2/m", "property": "orbital make-up of the electronic states", "method": {"name": "r²SCAN+rVV10, with Löwdin's projections of the states", "program": "our DFT code", "known_error": "In our tests on 61 crystals, our DFT code and VASP agreed within 0.05 eV on a centre and 1 point on a share nine times in ten, but another choice of orbitals often changes a share by 10 to 60% of itself, and typically moves a centre by 0.1 eV, or by 0.3 for an early metal's d and 0.7 for a metal's p."}, "notes": ["Our DFT code projects the states on free atoms' orbitals, made orthogonal by Löwdin's method, and our own script averages over energy, so counts and shares are approximate.", "A shell's centre is the mean energy of the middle 80% of its filled states, over all its element's atoms, and its marks are the means around their 10% and 90% points. Its count includes its share of the bonds, so a formally empty shell has one too.", "Energies are from the valence-band top, and states are counted down to −17 eV. A shell may have gaps between its marks, so its centre is a mean and needn't be a level. Weight in a distant band can pull a mark far out, and the centre too.", "The shares of the highest filled and the lowest empty state are means over any states that are degenerate with them. Those within 0.3 eV can differ, since a flatter band nearby can outweigh that state.", "The rest of the states lies in shells that aren't named, such as most elements' outer s, or in no orbital, as between the atoms. Most metals' empty p shells aren't projected on, so their neighbours' counts and shares take in part of that weight.", "These states are calculated without spin–orbit coupling, which would split Br 4p and Sb 5p.", "The remaining notes are on the crystal's structure and ground state.", "The gap of a halide in r²SCAN+rVV10 is typically 25 to 35% too narrow, by our tests."], "values": {"filled_shells": {"Sb 5s": {"electrons_per_atom": 2.0, "centre_eV": -7.82, "lower_mark_eV": -11.4, "upper_mark_eV": -0.4}, "Sb 5p": {"electrons_per_atom": 2.1, "centre_eV": null, "lower_mark_eV": null, "upper_mark_eV": -3.1}, "Br 4p": {"electrons_per_atom": 5.4, "centre_eV": -2.24, "lower_mark_eV": -4.1, "upper_mark_eV": -0.8}}, "shares_within_0.3_eV_of_the_valence_band_top_percent": {"Br 4p": 80, "Sb 5s": 19, "the rest": 1}, "shares_within_0.3_eV_of_the_conduction_band_bottom_percent": {"Sb 5p": 68, "Br 4p": 22, "the rest": 10}, "shares_of_the_highest_filled_state_percent": {"Br 4p": 82, "Sb 5s": 18, "the rest": 1}, "shares_of_the_lowest_empty_state_percent": {"Sb 5p": 71, "Br 4p": 18, "the rest": 11}}, "structure": {"cell": {"a": 6.872, "b": 3.995, "c": 6.686, "beta": 109.08}, "sites": [["Li", "1a", 0, 0, 0], ["Sb", "1e", 0.5, 0.5, 0], ["Br", "2m", 0.2475, 0, 0.7384], ["Br", "2n", 0.2364, 0.5, 0.2372]], "relaxed_in": "r²SCAN+rVV10", "starting_structure": "a calculated one from the Alexandria database"}, "ground_state": {"method": "r²SCAN+rVV10", "program": "our DFT code", "energy_above_hull_meV_per_atom": 27, "magnetic_order": "none"}, "notes_on_the_results": {"notes": ["Part of Sb 5p lies far down, among the s bands, which pull its lower mark down to −12.7 eV, and can pull its centre too, which comes out at −4.68 eV, so neither is given as a value."]}, "run_times": {"this_property": ["Our DFT code, r²SCAN+rVV10 single point with density of states (6 atoms, 112 k-points, 1,134-point k-mesh for the density of states): 20 s on 16 vCPUs (Intel Xeon)."]}}